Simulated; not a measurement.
{"formula": "LaRhCuZn", "space_group": "R3m", "property": "optical response and colour of a metal", "method": {"name": "r²SCAN", "program": "dft", "known_error": "In our tests on 21 metals, its reflectance near 633 nm missed the measured one by 4 percentage points in the median, but by 19 to 28 in copper, TiN and AuAl₂, and in an earlier test by 38 in VN."}, "notes": ["The spectrum is that of independent particles, without local fields or spin–orbit coupling. The free electrons' damping isn't calculated, but taken as 0.1 eV. The transitions between bands are smeared by 0.1 eV, and their lifetimes, which would smooth peaks and dips, are left out.", "A reflectance is a flat surface's at normal incidence, and the colour is that of its mirror reflection in daylight. They and ε are means over polarisations. The film is free-standing and has that mean ε, and the sunlight is AM1.5G. The sphere is far smaller than the wavelength, and a value for a range is a mean over photon energy.", "r²SCAN puts the filled d bands of Cu too high, so any transitions from them begin too low, in a true metal by some tenths of an eV. r²SCAN misplaces the f levels of La, so the transitions from or to them are unreliable.", "The lowest plasmon is taken as the first energy at which ε₁ rises through zero with an ε₂ under 2, or under 5 if that zero is sharp. The strongest peak of energy loss can lie far higher. Over 8 eV ε₁ often grazes zero, so the plasmon can be many eV wide, and another zero could have counted. Its energy hasn't been tested against measurement."], "structure": {"cell": {"a": 4.298, "c": 14.669}, "sites": [["La", "3a", 0, 0, 0], ["Rh", "3a", 0, 0, 0.2046], ["Cu", "3a", 0, 0, 0.8025], ["Zn", "3a", 0, 0, 0.5064]], "relaxed_in": "r²SCAN", "starting_structure": "a calculated one from the Alexandria database"}, "values": {"unscreened_plasma_energy_of_free_electrons_eV": 4.08, "least_unscreened_plasma_energy_over_polarisations_eV": 3.06, "polarisation_of_plasmon_and_onset": "across c", "lowest_plasmon_eV": 8.7, "interband_onset_eV": null, "reflectance_percent": {"450 nm": 55, "550 nm": 56, "633 nm": 58, "650 nm": 57}, "permittivity_at_633_nm": {"ε1": -4.3, "ε2": 21}, "interband_ε2": {"0.5 eV": 86, "0.75 eV": 54, "1 eV": 29, "1.25 eV": 22, "1.5 eV": 22, "2 eV": 20, "3 eV": 11, "5 eV": 4.8}, "plasmonic_quality_−ε1/ε2_at_633_nm": 0.2, "colour_CIELAB": {"L*": 80, "a*": 1, "b*": 2, "C*": 2}, "sunlight_absorbed_by_an_opaque_piece_percent": 39, "daylight_through_a_10_nm_film_percent": 26, "width_of_hyperbolic_range_eV": 0.0, "absorption_of_a_small_sphere_in_water_um2_per_um3": {"400 to 700 nm": 17, "700 to 1350 nm": 5.8}, "mean_interband_ε2_from_800_to_2500_nm": 38}, "ground_state": {"method": "r²SCAN", "program": "dft", "energy_above_hull_meV_per_atom": 66, "magnetic_order": "none"}, "notes_on_the_results": {"notes": ["The free electrons' plasma energy is 4.08 eV (4.5 across c and 3.1 along c). The plasmon is given for light polarised across c, where the crystal conducts best. That polarisation's ε₁ first rises through zero at 7.36 eV, but with an ε₂ of 2.9 that is too damped to count as a plasmon. With such a loss a zero counts only if its width is under a fifth of its energy, and this one's width is more than that energy. The lowest zero that is sharp, or has little loss, is the plasmon at 8.70 eV.", "For light polarised across c, the ε₂ of the transitions between bands is already over 1 at 0.3 eV, the lowest energy that is looked at, so no onset is given. A clear window, in which it stays under 1 just above the plasmon, is looked for only where the plasmon lies under 5 eV.", "At 633 nm, by axis, ε is −7.9 + 24i across c and 2.8 + 16i along c. Depending on the polarisation, it reflects 63% across c and 48% along c, a contrast of 15 points.", "The absorption of a small sphere of it in water has no strong, clear peak between 0.5 and 5 eV, but rises to 107 μm² per μm³ by 5 eV. The sphere's plasmon needs ε₁ near −3.5 and a small ε₂.", "From 1.21 eV to 3.27 eV, ε₁ is negative for one polarisation and positive for another, and that is the widest of several such stretches. But to count as hyperbolic it has to be larger in size than ε₂ in both, and no such range is 0.05 eV wide. Within that stretch it comes nearest at 2.24 eV, where ε is −8.2 + 16i across c and 4.6 + 14i along c."]}, "run_times": {"this_property": ["r²SCAN single point with independent-particle optics (4 atoms, 700 k-points, 175-point k-mesh for the optics, 71 bands, k·p interpolation between the k-points): 40 s on 4 vCPUs (AMD EPYC)."]}}